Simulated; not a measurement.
{"formula": "Ca3Au2Zn9", "space_group": "Immm", "property": "relaxed structure and formation energy", "method": {"name": "r²SCAN", "program": "dft", "known_error": "On alloys and other crystals with few anions or none in our tests, it missed measured formation enthalpies by 0.05 eV per atom and volumes by 1.5% on average. Its competing phases and elements may have used any of our builds. Put on one zero, their energies agreed within 0.13 meV per atom in nine of ten, but about one magnetic run in fifty ended in another state."}, "notes": ["A learned potential took the relaxation's first steps, and DFT finished it. No distortion of lower symmetry was looked for, except any that an order of spins or orbitals brings, so the crystal may be unstable against one.", "The values with spin–orbit coupling rest on a further run, with no atom moved. All the others leave it out.", "The hull is built from a list of measured and predicted phases of these elements, in the same method. Most of those were relaxed by a learned potential and then loosely by DFT, which in a few left the potential's cell as it was.", "In our tests the cohesive energies of 22 transition metals missed by 0.4 eV per atom on average, and a compound carries its elements' errors in proportion.", "The states at the Fermi level are averaged over about 0.1 eV.", "A label such as Ca1 counts that element's sites, in the structure's order.", "The formation energy is relative to fcc Ca, fcc Au and hcp Zn.", "Our list of phases has no other structure of this formula, so none was compared."], "structure": {"cell": {"a": 4.356, "b": 8.946, "c": 13.183}, "sites": [["Ca", "2a", 0, 0, 0], ["Ca", "4i", 0, 0, 0.3051], ["Au", "4h", 0, 0.2084, 0.5], ["Zn", "2d", 0.5, 0, 0.5], ["Zn", "8l", 0, 0.2829, 0.1295], ["Zn", "8l", 0, 0.3562, 0.3263]], "relaxed_in": "r²SCAN", "before_relaxation": {"source": "a calculated one from the Alexandria database", "space_group": "Immm", "cell": {"a": 4.385, "b": 9.162, "c": 13.327}, "sites": [["Ca", "2a", 0, 0, 0], ["Ca", "4i", 0, 0, 0.3066], ["Au", "4h", 0, 0.2085, 0.5], ["Zn", "2d", 0.5, 0, 0.5], ["Zn", "8l", 0, 0.2806, 0.1301], ["Zn", "8l", 0, 0.3585, 0.3252]]}}, "values": {"formation_energy_eV_per_atom": -0.37, "energy_above_hull_meV_per_atom": 46, "cohesive_energy_eV_per_atom": 2.25, "band_gap_eV": 0.0, "states_at_fermi_level_per_eV_per_atom": 0.36, "unenhanced_sommerfeld_coefficient_mJ_per_K2_per_mol_of_atoms": 0.84, "density_g_per_cm3": 7.13, "volume_Å3_per_atom": 18.35, "magnetic_order": "none", "formation_energy_with_spin_orbit_eV_per_atom": -0.377, "band_gap_with_spin_orbit_eV": 0.0, "states_at_fermi_level_with_spin_orbit_per_eV_per_atom": 0.35, "dimensions_of_bonding": 3, "is_polar": false, "nearest_neighbours_Å": {"Zn–Zn": 2.57, "Au–Zn": 2.64, "Ca–Zn": 3.04}, "neighbours": {"Ca1": "12 Zn (4 at 3.05 and 8 at 3.41 Å) and 4 Au at 3.40 Å", "Ca2": "14 Zn at 3.04 to 3.43 Å and 2 Au at 3.17 Å", "Au": "8 Zn (2 at 2.64, 4 at 2.77 and 2 at 2.87 Å) and 4 Ca (2 at 3.17 and 2 at 3.40 Å)", "Zn1": "4 Zn at 2.59 Å, 4 Au at 2.87 Å and 4 Ca at 3.37 Å [cuboctahedron]", "Zn2": "4 Zn (2 at 2.58, 1 at 2.59 and 1 at 2.68 Å), 2 Au at 2.77 Å and 4 Ca (2 at 3.04, 1 at 3.05 and 1 at 3.43 Å) [1 more Zn at 3.41 Å]", "Zn3": "4 Zn (1 at 2.57, 2 at 2.58 and 1 at 2.68 Å), 1 Au at 2.64 Å and 5 Ca (2 at 3.07, 1 at 3.20 and 2 at 3.41 Å)"}, "shortest_distances_of_other_pairs_Å": {"Au–Au": 3.73}, "lowest_mixture_of_other_formulas": [{"formula": "CaAuZn", "space_group": "Pnma", "share_of_atoms": 0.429, "formation_energy_eV_per_atom": -0.66, "structure_is_by_analogy": true}, {"formula": "CaZn5", "space_group": "P6/mmm", "share_of_atoms": 0.318, "formation_energy_eV_per_atom": -0.263, "structure_is_from": "the Materials Project"}, {"formula": "Ca4Zn51", "space_group": "R-3", "share_of_atoms": 0.254, "formation_energy_eV_per_atom": -0.196, "structure_is_from": "the Materials Project"}], "energy_above_that_mixture_meV_per_atom": 46}, "notes_on_the_results": {"notes": ["No lower state came from starting with parallel spins."]}, "run_times": {"relaxation_and_ground_state": ["The learned potential PET-MAD, first guess at the structure, which DFT may not use (14 atoms): 18 s on 4 vCPUs (AMD EPYC).", "r²SCAN single point, 2 runs (14 atoms): 16 s (135 k-points, light settings) and 20 s (40 k-points, spin-polarised) on 4 vCPUs (AMD EPYC).", "r²SCAN single point, 3 runs (14 atoms): from 7 s (135 k-points, spin-polarised, light settings) to 10 s (400 k-points) on 16 vCPUs (AMD EPYC), summing to 25 s.", "r²SCAN relaxation, 2 runs (14 atoms): 10 s (144 k-points, 4 steps) and 18 s (400 k-points, 5 steps) on 16 vCPUs (AMD EPYC).", "r²SCAN single point with band energies (14 atoms, 189 k-points, bands at 161 k-points): 18 s on 16 vCPUs (AMD EPYC).", "r²SCAN single point with density of states (14 atoms, 128 k-points, 1,024-point k-mesh for the density of states): 18 s on 16 vCPUs (AMD EPYC).", "r²SCAN+SOC single point with density of states (14 atoms, 128 k-points, 1,024-point k-mesh for the density of states): 72 s on 16 vCPUs (AMD EPYC).", "Together these used 47 vCPU-minutes."]}}